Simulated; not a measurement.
{"formula": "Cd3BeTe4", "space_group": "I-42m", "property": "point defect", "of": {"defect": "Cd vacancy", "site": ["Cd", "2a", 0, 0, 0]}, "method": {"name": "r²SCAN+rVV10 supercell at one k-point, searched from several starting structures in PBEsol, corrected for its size, and set against HSE06's band edges", "program": "VASP 6.6.1, with our DFT code for the band edges and the permittivity, and pydefect 0.10.1 for the correction", "known_error": "This sort of defect wasn't checked systematically, but donors' levels deeper than 0.1 eV were 0.4 eV from measured ones on average, and anion vacancies' 0.6 eV, and localised holes were up to 0.8 eV too deep; formation energies were 0.5 eV off for Schottky and Frenkel pairs, nearly all in halides, and a like calculation of neutral oxygen vacancies was 0.8 eV off."}, "notes": ["Charges from +2 to −2 were calculated, in a supercell of 48 atoms whose images lie 11.8 Å apart. There, at one mean-value k-point, away from Γ, VASP relaxed 25 defect structures with PBEsol, and then, with r²SCAN+rVV10, the best at each charge that the defect held. A relaxation stops, often at its first step in the second functional, once it is predicted to gain under 4 meV more in the first or 8 meV in the second, and that gain is counted. One that runs out of steps may have up to 50 meV left. The size correction (after Kumagai and Oba) uses a static permittivity of 10.1 to 10.4 by axis. Of two sites it is on the one that is lowest at a charge of −2, by 0.08 eV in PBEsol. Its other charges were started only there, and on another site its levels may differ.", "At a charge of 0 or above, the vacancy's holes can bond the anions around it in many ways. So further starting structures brought those anions together, or moved one towards the empty site. The most promising new structures, if any, were also relaxed in r²SCAN+rVV10, and count where it finds them clearly lower. A still lower one isn't ruled out.", "The remaining notes are on the crystal's structure and ground state.", "The gap in r²SCAN+rVV10 is typically 20 to 30% too narrow, by our tests.", "With spin–orbit coupling a gap in r²SCAN+rVV10 is usually too narrow, so it needn't be nearer the real one than the gap without."], "caution": "Some of these results are doubtful; see the notes after them.", "values": {"host_band_gap_eV": 2.07, "stable_charges": null, "transition_levels": [{"charges": "0/-1", "above_valence_band_eV": null, "below_conduction_band_eV": null}, {"charges": "-1/-2", "above_valence_band_eV": 0.66, "below_conduction_band_eV": 1.41}], "formation_energy_with_fermi_level_at_valence_band_top_eV": {"+2": 1.53, "0": null, "-1": 2.08, "-2": 2.74}, "formation_energy_with_fermi_level_in_mid_gap_eV": 0.67, "growth_for_these_energies": {"favours_the_defect": "most", "chemical_potentials_from_elements_at_0_K_eV": {"Cd": -1.03}, "in_equilibrium_with": ["the phases into which the crystal would decompose, in its place", "elemental Te", "solid CdTe from the Materials Project"]}, "opposite_growth": {"chemical_potentials_from_elements_at_0_K_eV": {"Cd": -0.11}, "in_equilibrium_with": ["the phases into which the crystal would decompose, in its place", "elemental Be", "solid BeTe from the Materials Project", "solid CdTe from the Materials Project"], "adds_to_formation_energy_eV": 0.92}, "unpaired_electrons": {"-1": 1, "-2": 0}}, "structure": {"cell": {"a": 6.305, "c": 12.496}, "sites": [["Cd", "2a", 0, 0, 0], ["Cd", "4d", 0, 0.5, 0.25], ["Be", "2b", 0, 0, 0.5], ["Te", "8i", 0.2248, 0.2248, 0.3857]], "relaxed_in": "r²SCAN+rVV10", "starting_structure": "a calculated one from the Alexandria database"}, "ground_state": {"method": "r²SCAN+rVV10", "program": "our DFT code", "energy_above_hull_meV_per_atom": 15, "magnetic_order": "none"}, "notes_on_the_results": {"notes": ["Aligned by the mean electrostatic potential, HSE06's valence-band top lies 0.23 eV below r²SCAN+rVV10's, and its conduction-band bottom 0.16 eV above r²SCAN+rVV10's, whose gap is 1.67 eV with the supercell's settings. These values leave out spin–orbit coupling, which narrows the ground state's gap by 0.27 eV. Unless it is said below, a deep level stays put while those edges move, so its depth changes by that edge's shift.", "The level (0/−1) isn't given: a further hole may well be held like the one before it, but this method can't show how deeply. At the level (−1/−2) the hole is localised on and around one Te (one with 1 Be and 2 Cd neighbours), though it is at the point of spreading. Its energy is taken from the orbital that it empties, in the distorted cell with that orbital filled, since r²SCAN would spread it out, and moves with the valence-band top from r²SCAN to HSE06. In our tests holes that spread this far over their neighbours came out 0.2 to 0.3 eV too deep in a cell of the usual size.", "At a charge of −2, its 4 nearest Te (at first 2.84 Å away) move about 0.2 Å inwards. At a charge of +2, one Te atom nearby moves 3.4 Å, into the empty site, and then has 3 Te at 2.83 to 3.00 Å. At a charge of −1 the defect has the localised hole. 35% of its orbital is on one Te, with 19% on another Te nearby. The first Te's bond to Be, of 2.41 Å, lengthens by 0.03 Å, and its 2 bonds to Cd, of 2.77 Å, lengthen by between 0.05 and 0.07 Å. The Te moves 0.23 Å relative to those neighbours.", "These energies put the crystal 15 meV per atom above its competing phases of other formulas, which is within the functional's error, so it is taken as level with them, which narrows the chemical potentials' range or fixes them.", "The following capture's numbers are only for information, and aren't settled, since the carrier is loosely trapped, and in GaN such a one's emission came out 0.8 eV too low. At a charge of −1 the defect can capture an electron from the conduction-band bottom, which frees 1.41 eV. The atoms then move, by 4.2 amu^½ Å in mass-weighted distance, and give 0.20 eV to phonons, so the emission peaks at 1.21 eV. Of that relaxation, 0.06 eV is the correction for the cell's size, mostly for the ions' polarisation beyond it. The motion and its forces are only those within the cell. By the forces that set off that motion, the phonons' mean energy is 23 meV, and so the Huang–Rhys factor is 8.4. That makes the band 0.16 eV wide at half its height in the cold, and 0.24 eV at 300 K. The two states' parabolas cross 1.9 eV up, which is the classical barrier to capture without light. Any error in HSE06's gap passes into these energies.", "These further numbers aren't settled. A state at a charge of 0 isn't counted, since this method can't put a further, loosely held hole on the same footing as the trapped first one. If it is counted, then by r²SCAN+rVV10's own states, at +2, +1, 0, −1 and −2, without the trapped one, the metastable (0/−1) lies 0.15 eV above the valence-band top, and (+2/−1) lies 0.25 eV above the valence-band top. A carrier in a wide orbital is counted from its band edge there, and moves with it from r²SCAN to HSE06. The energy of so spread a hole depends on the cell. At its one k-point, the perfect crystal's highest filled level lies 0.12 eV below the valence-band top.", "Whether a charge more positive than 0 is stable isn't known, since that turns on an energy that this method can't give.", "These numbers aren't settled, and are only for information. The charges that came out stable are +2, −1 and −2. With the Fermi level at the valence-band top, the formation energy came out at 2.02 eV or less at a charge of 0. A bound isn't a run's energy, but that of the next charge with a weakly bound carrier added. Counted from the valence-band top, the runs put the level (+2/−1) at 0.18 eV.", "With the Fermi level less than 0.70 eV below the conduction-band bottom its energy is below zero, so it would form until it had pushed the Fermi level back.", "At a charge of +2 it has in effect become Te on Cd's site beside a vacancy of Te. No barrier to that change was calculated, so a plain vacancy may persist, with other levels. Only the nearest neighbours are listed, so longer bonds may be left out."]}, "run_times": {"this_property": ["Our DFT code, r²SCAN single point, 2 runs (8 atoms): 8 s (36 k-points) and 11 s (147 k-points) on 4 vCPUs (AMD EPYC).", "Our DFT code, r²SCAN single point with band energies, 2 runs (8 atoms, 36 k-points): 7 s (bands at 3 k-points) and 16 s (bands at 39 k-points) on 4 vCPUs (AMD EPYC).", "Our DFT code, HSE06 single point with band energies (8 atoms, 75 k-points, bands at 2 k-points): 69 s on 16 vCPUs (AMD EPYC).", "Our DFT code, r²SCAN single point with band energies (8 atoms, 75 k-points, bands at 4 k-points): 9 s on 4 vCPUs (AMD EPYC).", "Our DFT code, r²SCAN DFPT Γ-point phonons, permittivity and Born charges with their ground state (8 atoms, 75 k-points, 6×6×6 k-mesh for the density and further k-points of its own for the field's response): 51 s on 16 vCPUs (AMD EPYC).", "pydefect, finite-size charge corrections, 26 runs: 2 to 3 s each on 4 vCPUs (AMD EPYC), summing to 57 s.", "Its runs, timed or not, include those on the perfect crystal, and any on an element, but not those behind its hull of competing phases."]}}